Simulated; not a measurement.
{"formula": "Li2In2GeSe6", "space_group": "Cc", "property": "effective masses", "method": {"name": "r²SCAN+rVV10 without spin–orbit coupling or phonons, as the bare bands' conductivity masses, averaged over each edge's carriers at 300 K", "program": "The DFT code and BoltzTraP2 26.3.1", "known_error": "In our tests against HSE06 with spin–orbit coupling, r²SCAN's mean masses were 8% off for the electrons of 12 semiconductors and 13% off for the holes of nine, which were mostly too light."}, "notes": ["A carrier's mass is the harmonic mean over directions.", "The distance to the next band is the least at one k-point, among the states within 0.1 eV of the edge.", "Spin–orbit coupling on its heavy atoms can change the masses markedly.", "The remaining notes are on the crystal's structure and ground state.", "The gap in r²SCAN+rVV10 is typically 20 to 30% too narrow, by our tests."], "structure": {"cell": {"a": 12.762, "b": 7.449, "c": 12.694, "beta": 110.04}, "sites": [["Li", "4a", 0, 0.1005, 0], ["Li", "4a", 0.211, 0.2947, 0.6676], ["In", "4a", 0.0234, 0.4068, 0.3142], ["In", "4a", 0.3458, 0.0702, 0.0102], ["Ge", "4a", 0.275, 0.2336, 0.2517], ["Se", "4a", 0.0182, 0.2549, 0.4971], ["Se", "4a", 0.1965, 0.2623, 0.0577], ["Se", "4a", 0.2031, 0.9775, 0.3061], ["Se", "4a", 0.2299, 0.4859, 0.3371], ["Se", "4a", 0.3972, 0.2301, 0.6235], ["Se", "4a", 0.4684, 0.2491, 0.3031]], "relaxed_in": "r²SCAN+rVV10", "starting_structure": "a measured one from the Crystallography Open Database"}, "values": {"electron_mass_mₑ": 0.35, "electron_masses_by_direction_mₑ": {"at 5° from the normal to the bc plane": 0.33, "across that direction": 0.36}, "electron_density_of_states_mass_mₑ": 0.34, "effective_density_of_conduction_states_at_300_K_per_cm3": 5e+18, "conduction_bottom_at": "Γ", "distance_to_the_next_conduction_band_eV": 0.49, "hole_mass_mₑ": 1.3, "hole_masses_by_direction_mₑ": {"at 12° from [10−1]": 0.94, "along b": 1.5, "at 12° from [101]": 1.9}, "hole_density_of_states_mass_mₑ": 1.7, "effective_density_of_valence_states_at_300_K_per_cm3": 5.5e+19, "valence_top_at": "Γ", "distance_to_the_next_valence_band_eV": 0.0}, "ground_state": {"method": "r²SCAN+rVV10", "program": "dft", "energy_above_hull_meV_per_atom": 5, "magnetic_order": "none"}, "run_times": {"this_property": ["r²SCAN+rVV10 single point with band energies, 6 runs (22 atoms, 18 k-points): from 23 s (bands at 34 k-points) to 2.5 min (bands at 320 k-points) on 16 vCPUs (AMD EPYC), summing to 9.7 min.", "r²SCAN+rVV10 single point with band energies (22 atoms, 18 k-points, bands at 1 k-point): 29 s on 4 vCPUs (AMD EPYC).", "BoltzTraP2, band interpolation and Boltzmann transport (22 atoms, 9 bands, 593 irreducible k-points): 21 s on 4 vCPUs (Intel Xeon).", "Together these used 2.6 vCPU-hours."]}}